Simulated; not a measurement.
{"formula": "Ni2PdPt", "space_group": "P4/mmm", "property": "optical response and colour of a metal", "method": {"name": "r²SCAN", "program": "dft", "known_error": "In our tests on 21 metals, its reflectance near 633 nm missed the measured one by 4 percentage points in the median, but by 19 to 28 in copper, TiN and AuAl₂, and in an earlier test by 38 in VN."}, "notes": ["The spectrum is that of independent particles, without local fields or spin–orbit coupling. The free electrons' damping isn't calculated, but taken as 0.1 eV. The transitions between bands are smeared by 0.1 eV, and their lifetimes, which would smooth peaks and dips, are left out.", "A reflectance is a flat surface's at normal incidence, and the colour is that of its mirror reflection in daylight. They and ε are means over polarisations. The film is free-standing and has that mean ε, and the sunlight is AM1.5G. The sphere is far smaller than the wavelength, and a value for a range is a mean over photon energy.", "These are the figures of the magnetic order that is given, and can change much with that order. The plasma energy and colour can be far off if the moments are false.", "The lowest plasmon is taken as the first energy at which ε₁ rises through zero with an ε₂ under 2, or under 5 if that zero is sharp.", "The remaining notes are on the crystal's structure and ground state.", "r²SCAN can give a metal moments that are too large, or that the real one lacks, and can choose the wrong order."], "structure": {"cell": {"a": 3.826, "c": 3.553}, "sites": [["Ni", "2e", 0, 0.5, 0.5], ["Pd", "1a", 0, 0, 0], ["Pt", "1c", 0.5, 0.5, 0]], "relaxed_in": "r²SCAN", "starting_structure": "a calculated one from the Alexandria database"}, "values": {"unscreened_plasma_energy_of_free_electrons_eV": 6.85, "least_unscreened_plasma_energy_over_polarisations_eV": 6.72, "polarisation_of_plasmon_and_onset": "none, as they are those of the mean ε", "lowest_plasmon_eV": null, "interband_onset_eV": null, "reflectance_percent": {"450 nm": 65, "550 nm": 70, "633 nm": 72, "650 nm": 72}, "permittivity_at_633_nm": {"ε1": -17, "ε2": 22}, "interband_ε2": {"0.5 eV": 70, "0.75 eV": 37, "1 eV": 38, "1.25 eV": 36, "1.5 eV": 33, "2 eV": 20, "3 eV": 11, "5 eV": 5.2}, "plasmonic_quality_−ε1/ε2_at_633_nm": 0.77, "colour_CIELAB": {"L*": 87, "a*": 1, "b*": 4, "C*": 4}, "sunlight_absorbed_by_an_opaque_piece_percent": 26, "daylight_through_a_10_nm_film_percent": 21, "width_of_hyperbolic_range_eV": 0.0, "absorption_of_a_small_sphere_in_water_um2_per_um3": {"400 to 700 nm": 15, "700 to 1350 nm": 3.0}, "mean_interband_ε2_from_800_to_2500_nm": 39}, "ground_state": {"method": "r²SCAN", "program": "dft", "energy_above_hull_meV_per_atom": 31, "magnetic_order": "ferromagnetic"}, "notes_on_the_results": {"notes": ["The free electrons' plasma energy is 6.85 eV (6.9 across c and 6.7 along c). The mean ε₁ first rises through zero at 7.74 eV, but with an ε₂ of 2.8 that is too damped to count as a plasmon. With such a loss a zero counts only if its width is under a fifth of its energy, and this one's width is 5.58 eV. The mean ε has no plasmon up to 24 eV.", "The mean ε₂ of the transitions between bands is already over 1 at 0.3 eV, the lowest energy that is looked at, so no onset is given.", "The absorption of a small sphere of it in water has no strong, clear peak between 0.5 and 5 eV, but rises to 101 μm² per μm³ by 5 eV. The sphere's plasmon needs ε₁ near −3.5 and a small ε₂.", "From 7.59 eV to 7.83 eV, ε₁ is negative for one polarisation and positive for another. But to count as hyperbolic it has to be larger in size than ε₂ in both, and no such range is 0.05 eV wide. Within that stretch it comes nearest at 7.71 eV, where ε is −0.11 + 2.8i across c and 0.11 + 2.9i along c."]}, "run_times": {"this_property": ["r²SCAN single point with independent-particle optics (4 atoms, 4,056 k-points, 2,028-point k-mesh for the optics, 76 bands, k·p interpolation between the k-points, spin-polarised): 80 s on 4 vCPUs (AMD EPYC)."]}}